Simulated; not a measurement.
{"formula": "CaCoFeF6", "space_group": "P4_2nm", "property": "dielectric response", "method": {"name": "r²SCAN+U (U = 2.3 eV on Co and 2.5 eV on Fe) finite displacements for the vibrations and the Born charges, by forces and Berry phases, and HSE06 perturbation theory for the electronic permittivity, at 0 K, in its magnetic order", "program": "dft", "known_error": "In our tests of this method on magnetic insulators in which HSE06 gave a value, most of them with a U, the electronic permittivity was typically 5% from the measured one (12 crystals, whose mean errors reached 10%), and the static one typically 7% (15, many measured at room temperature, whose mean errors reached 21%)."}, "notes": ["Perturbation theory here doesn't take r²SCAN with spin, so the electronic permittivity is HSE06's, on the same structure.", "The indices and the reflectance, at normal incidence, hold well below the gap and above the vibrations, and the polarisability is by Clausius and Mossotti's relation. A single permittivity is a mean over directions, and the single index and the reflectance follow from the mean electronic permittivity. The principal indices are listed lowest first, and the birefringence is their spread.", "Tensors have x along a and y in the plane of a and b, and a Born tensor is that of the atom at its site's listed position, with a row for each direction of the field. An element's sites are numbered in the structure's order.", "The listed frequencies are harmonic, at Γ and transverse, with each degenerate set given once. Stability away from Γ wasn't calculated.", "The static permittivity is for a cell that keeps its shape, so it leaves out any part from a piezoelectric strain.", "The remaining notes are on the crystal's structure and ground state.", "In our tests on five chlorides and bromides, the gap in r²SCAN with a U was up to 1.5 eV too narrow. We have tested no fluoride, whose gap may be several eV too narrow.", "r²SCAN+U can choose the wrong magnetic order, or give one to a crystal that really has none."], "values": {"static_permittivity": 7.13, "electronic_permittivity": 2.23, "ionic_permittivity": 4.9, "refractive_index": 1.49, "principal_refractive_indices": [1.487, 1.487, 1.507], "birefringence": 0.021, "reflectance_below_the_gap": 0.039, "electronic_polarisability_Å3_per_formula_unit": 8.23, "static_permittivity_tensor": [[7.98, 0, 0], [0, 7.98, 0], [0, 0, 5.43]], "electronic_permittivity_tensor": [[2.21, 0, 0], [0, 2.21, 0], [0, 0, 2.27]], "born_charges_e": [{"site": "Ca", "mean": 2.41, "tensor": [[2.34, -0.15, 0], [-0.15, 2.34, 0], [0, 0, 2.53]]}, {"site": "Co", "mean": 2.2, "tensor": [[2.18, -0.18, 0], [-0.18, 2.18, 0], [0, 0, 2.23]]}, {"site": "Fe", "mean": 2.26, "tensor": [[2.23, -0.3, 0], [-0.3, 2.23, 0], [0, 0, 2.32]]}, {"site": "F1", "mean": -1.14, "tensor": [[-1.07, -0.34, 0], [-0.34, -1.07, 0], [-0.01, -0.01, -1.29]]}, {"site": "F2", "mean": -1.15, "tensor": [[-1.15, -0.47, 0.08], [-0.47, -1.15, 0.08], [0.07, 0.07, -1.15]]}, {"site": "F3", "mean": -1.14, "tensor": [[-1.15, -0.44, -0.07], [-0.44, -1.15, -0.07], [-0.06, -0.06, -1.1]]}], "infrared_active_frequencies_cm-1": [80, 93, 117, 153, 171, 209, 218, 247, 257, 259, 271, 299, 305, 317, 322, 349, 363, 370, 388, 399, 459, 477], "permittivity_that_each_adds": [0.46, 0.14, 0.75, 0.55, 0.87, 0.01, 0.03, 0.0, 0.0, 0.02, 0.01, 0.0, 0.01, 0.18, 0.83, 0.01, 0.01, 0.21, 0.11, 0.69, 0.0, 0.0], "other_optical_frequencies_cm-1": [40, 103, 118, 137, 168, 200, 203, 209, 216, 324, 353, 391, 453, 472, 494], "highest_polar_longitudinal_frequency_cm-1": 529}, "structure": {"cell": {"a": 4.874, "c": 9.98}, "sites": [["Ca", "2a", 0, 0, 0], ["Co", "2a", 0, 0, 0.3327], ["Fe", "2a", 0, 0, 0.6671], ["F", "4c", 0.1811, 0.1811, 0.4968], ["F", "4c", 0.2054, 0.2054, 0.1775], ["F", "4c", 0.2071, 0.2071, 0.8261]], "relaxed_in": "r²SCAN+U (U = 2.3 eV on Co and 2.5 eV on Fe)", "starting_structure": "a calculated one from the Alexandria database"}, "ground_state": {"method": "r²SCAN+U", "program": "dft", "energy_above_hull_meV_per_atom": 41, "magnetic_order": "ferrimagnetic"}, "notes_on_the_results": {"notes": ["Of the 4.90 that the ions add to the mean permittivity, 0.87 comes from the vibration at 171 cm⁻¹ (kinetic energy 77% F and 16% Fe), 0.83 from that at 322 cm⁻¹ (66% F, 12% Fe and 12% Co) and 0.75 from that at 117 cm⁻¹ (76% F and 16% Fe). The lowest vibration that adds 0.1 or more is at 80 cm⁻¹ (47% Ca, 34% F and 16% Fe), and adds 0.46. The polar vibrations' mean frequency, weighted by what each adds and taken over inverse squares, is 151 cm⁻¹.", "The lowest optical vibration's kinetic energy is 100% F, and the highest one's 97% F.", "For comparison, the crystal was relaxed again and calculated wholly in PBEsol, with a U of 3.32 eV on Co and 3.5 eV on Fe. Its volume there is 0.6% smaller. Its gap on the k-mesh is then 2.39 eV. That gives a mean electronic permittivity of 2.49 and a static one of 7.59, with the lowest vibration at 50 cm⁻¹. That relaxation, and any run in PBEsol with phonons or Berry phases, count in this record's times, but not in its values."]}, "run_times": {"this_property": ["r²SCAN+U finite-difference Γ-point phonons with their ground state (18 atoms, 75 k-points, spin-polarised): 12 min on 16 vCPUs (Intel Xeon).", "r²SCAN+U single point with Berry-phase polarisation, 7 runs (18 atoms, 75 k-points, spin-polarised): 28 to 45 s each on 4 vCPUs (Intel Xeon), summing to 4.8 min.", "r²SCAN+U single point with Berry-phase polarisation, 15 runs (18 atoms, 75 k-points, spin-polarised): 21 to 66 s each on 16 vCPUs (Intel Xeon), summing to 11 min.", "HSE06 single point (18 atoms, 18 k-points, spin-polarised): 2.1 min on 16 vCPUs (Intel Xeon).", "HSE06 DFPT permittivity and Born charges with their ground state (18 atoms, 18 k-points, further k-points of its own for the field's response, spin-polarised): 3.3 min on 32 vCPUs (Intel Xeon).", "PBEsol+U single point, 5 runs (18 atoms, spin-polarised): from 13 s (32 k-points, light settings) to 49 s (192 k-points) on 4 vCPUs (Intel Xeon), summing to 2.2 min.", "PBEsol+U search for the lowest filling of the orbitals, 2 runs (18 atoms, 18 k-points, spin-polarised, light settings): 18 to 75 s each on 4 vCPUs (Intel Xeon).", "PBEsol+U relaxation (18 atoms, 75 k-points, spin-polarised, 5 steps): 7 s on 16 vCPUs (AMD EPYC).", "PBEsol+U single point with band energies, 2 runs (18 atoms, 192 k-points, spin-polarised): 18 s (bands at 23 k-points) and 48 s (bands at 48 k-points) on 16 vCPUs (Intel Xeon).", "PBEsol+U DFPT Γ-point phonons, permittivity and Born charges with their ground state (18 atoms, 75 k-points, spin-polarised): 21 min on 16 vCPUs (Intel Xeon).", "Together these used 15 vCPU-hours."]}}